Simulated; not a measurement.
{"material": "Nb₃Pt on 3C-SiC(001)", "family": "contacts to silicon carbide", "design": {"semiconductor": "3C-SiC", "face": "(001)", "contact": "Nb3Pt"}, "name": "Nb₃Pt on 3C-SiC(001)", "semiconductor": "3C-SiC", "semiconductor_face": "(001)", "contact": "Nb3Pt", "contact_structure": "relaxed from COD 1538015", "contact_space_group": "Pm-3n", "spin": "none, so any magnetic order is left out", "terminating_element": null, "segregated_element": null, "method": "Periodic cells of alternating semiconductor and contact, each with two interfaces and its own orientation of the contact, which takes the strain. The learned potential PET-MAD chose each cell's endings and arrangement. Our DFT code then relaxed all but the semiconductor's middle in r²SCAN (PAW, 480 eV). A barrier joins r²SCAN's Fermi level to the bulk's HSE06 band edges through the electrostatic potential in that middle, with spin–orbit coupling in the valence edge. It and the interface energy are means of the cell's two interfaces. The interface energy is against the bulk semiconductor and the strained contact, whose strain energy is the learned potential's, at the chemical potentials given, which are in the middle of any range that is left free, and against the pure element for any added atoms. That with no reservoir has each cell at the potentials that favour it least, of those that the two crystals allow. A relaxation has settled once its forces are under 0.12 eV/Å and the next step promises under 0.03 eV, or once they are under 0.35 eV/Å and two steps have gained under 0.03 eV.", "check_against_measurements": {"summary": "This method failed its comparison with measurements on such contacts. Against 8 published barriers of cleanly laid or reacted contacts on bare 6H-SiC, it was 0.39 eV off (root mean square), and 0.18 eV too high on average. Seven more, on oxygen-covered 3C-SiC, were 0.71 eV too low. Over all 15, the difference between two contacts was 0.51 eV off, which is worse than the 0.41 eV of predicting none, and had the right sign in only 12 of 23 pairs that differ by 0.2 eV or more. Most compounds, and interface energies, are unchecked. The calculated gaps are 0.11 to 0.14 eV under the measured ones in Hara's thesis (Kyoto University). So these values are this method's, and aren't known to be a real contact's.", "properties": {}}, "notes": ["with one cell, the barrier is that of the arrangement found, and another search could give a different one", "every interface is clean and at 0 K; the search lets the outer 3 to 4 Å of each crystal mix, which for a reactive metal can take up most or all of the contact, as that may be only 11 Å thick", "the search is short and can miss the lowest arrangement, and the barriers have no image lowering or band bending", "the k-mesh is shifted to leave out the zone's centre, so states at a band's very edge aren't sampled; a negative barrier means that the Fermi level lies in the band, and its size is rough", "VASP supplied the band edges' small steps from the k-mesh to the true extrema, and the spin–orbit shift"], "electron_barrier_eV": 0.46, "hole_barrier_eV": 1.76, "hse06_band_gap_eV": 2.22, "interface_energy_J_per_m2": 1.99, "interface_energy_with_no_reservoir_J_per_m2": 2.35, "values_are": "means over the cells", "cells_without_a_result": 0, "barrier_standard_error_eV": 0.3, "barrier_standard_error_is": "from the difference between a cell's two interfaces", "chemical_potentials_against_the_elements_eV": {"Si": -0.36, "C": -0.36, "Nb": -0.3, "Pt": -0.91}, "cells": [{"contact_face": "(100)", "contact_strains_percent": [-5.9, -5.9], "area_angstrom2": 47.4, "formula": "C45Nb36Pt12Si51", "electron_barrier_eV": 0.46, "hole_barrier_eV": 1.76, "interface_energy_J_per_m2": 1.99, "rough_electron_barriers_at_the_semiconductors_upper_and_lower_faces_from_the_field_in_its_middle_eV": [0.16, 0.76], "k_mesh": [4, 4, 1], "largest_force_eV_per_angstrom": 0.139, "relaxation_settled": true, "thickest_mixed_layer_angstrom": 0.0, "contact_atoms": 48, "contact_atoms_over_3.6_angstrom_from_the_semiconductors": 32, "structure_from_the_learned_potential": {"lattice_angstrom": [[3.079, 6.157, 0.0], [-6.157, 3.079, 0.0], [-3.839, -0.784, 38.192]], "species": ["Nb", "Nb", "Nb", "Nb", "Nb", "Nb", "Pt", "Pt", "Nb", "Nb", "Si", "Si", "Si", "Si", "C", "C", "C", "C", "C", "Si", "Si", "Si", "Si", "Si", "C", "C", "C", "C", "C", "Si", "Si", "Si", "Si", "Si", "C", "C", "C", "C", "C", "Si", "Si", "Si", "Si", "Si", "C", "C", "C", "C", "C", "Si", "Si", "Si", "Si", "Si", "C", "C", "C", "C", "C", "Si", "Si", "Si", "Si", "Si", "C", "C", "C", "C", "C", "Si", "Si", "Si", "Si", "Si", "C", "C", "C", "C", "C", "Si", "Si", "Si", "Si", "Si", "C", "C", "C", "C", "C", "Si", "Si", "Si", "Si", "Si", "C", "C", "C", "C", "C", "Si", "Si", "Si", "Si", "Si", "Si", "Si", "Pt", "Nb", "Nb", "Nb", "Pt", "Nb", "Nb", "Nb", "Nb", "Nb", "Nb", "Pt", "Nb", "Pt", "Nb", "Nb", "Nb", "Nb", "Nb", "Nb", "Pt", "Pt", "Nb", "Nb", "Nb", "Nb", "Pt", "Pt", "Nb", "Nb", "Nb", "Nb", "Nb", "Nb", "Nb", "Nb", "Pt", "Pt"], "cartesian_positions_angstrom": [[-3.078, 6.161, -14.024], [-1.538, 1.542, -13.981], [0.358, 3.436, -12.769], [-0.358, 5.803, -12.752], [-1.119, 8.061, -12.795], [-5.036, 4.256, -12.785], [-2.311, 3.854, -12.614], [2.311, 5.386, -12.628], [-3.086, 6.162, -11.226], [-1.539, 1.543, -10.897], [-1.263, 4.453, -10.422], [1.255, 4.795, -10.428], [-1.185, 7.74, -10.256], [-4.978, 4.579, -10.25], [-4.584, 6.198, -9.298], [-1.576, 6.126, -9.297], [-1.508, 3.032, -9.257], [1.507, 6.211, -9.257], [-4.618, 3.08, -9.173], [0.007, 3.077, -8.189], [-0.007, 6.168, -8.189], [-3.042, 3.092, -8.175], [3.042, 6.15, -8.175], [-3.079, 6.162, -8.154], [-0.001, 4.622, -7.088], [-3.084, 1.544, -7.085], [0.005, 1.542, -7.086], [-3.086, 7.695, -7.074], [-3.072, 4.626, -7.075], [-1.539, 1.541, -5.995], [-1.54, 7.701, -5.99], [-4.618, 4.617, -5.991], [-1.533, 4.622, -5.989], [1.532, 4.618, -5.988], [-4.618, 3.08, -4.9], [1.537, 3.078, -4.9], [1.54, 6.159, -4.902], [-1.541, 3.08, -4.902], [-1.537, 6.161, -4.899], [0.0, 6.157, -3.81], [-3.079, 3.079, -3.81], [-3.079, 6.157, -3.81], [0.0, 0.0, -3.81], [0.0, 3.079, -3.81], [-3.079, 1.539, -2.721], [-3.079, 4.618, -2.721], [-3.079, 7.696, -2.721], [0.0, 1.539, -2.721], [0.0, 4.618, -2.721], [1.539, 4.618, -1.633], [-1.539, 1.539, -1.633], [-1.539, 4.618, -1.633], [-1.539, 7.696, -1.633], [-4.618, 4.618, -1.633], [1.539, 6.157, -0.544], [-1.539, 3.079, -0.544], [-1.539, 6.157, -0.544], [-4.618, 3.079, -0.544], [1.539, 3.079, -0.544], [-3.079, 6.157, 0.544], [0.0, 0.0, 0.544], [0.0, 3.079, 0.544], [0.0, 6.157, 0.544], [-3.079, 3.079, 0.544], [-3.079, 7.696, 1.633], [0.0, 1.539, 1.633], [0.0, 4.618, 1.633], [-3.079, 1.539, 1.633], [-3.079, 4.618, 1.633], [-1.539, 4.618, 2.721], [-1.539, 7.696, 2.721], [-4.618, 4.618, 2.721], [1.539, 4.618, 2.721], [-1.539, 1.539, 2.721], [-1.539, 6.157, 3.81], [-4.618, 3.079, 3.81], [1.539, 3.079, 3.81], [1.539, 6.157, 3.81], [-1.539, 3.079, 3.81], [0.005, 3.074, 4.894], [0.005, 6.159, 4.9], [-3.083, 3.072, 4.9], [-3.083, 6.158, 4.894], [0.0, -0.002, 4.896], [-3.066, 7.698, 5.993], [-3.107, 4.619, 5.981], [0.027, 4.612, 5.981], [-0.013, 1.533, 5.992], [-3.078, 1.536, 6.014], [-1.54, 4.614, 7.011], [1.574, 4.616, 7.086], [-4.653, 4.61, 7.085], [-1.544, 7.686, 7.102], [-1.533, 1.54, 7.102], [-1.521, 6.112, 8.12], [-1.558, 3.114, 8.121], [1.568, 6.145, 8.218], [-4.645, 3.081, 8.216], [-4.618, 6.152, 8.19], [-0.027, 3.43, 9.189], [-3.051, 5.795, 9.186], [-0.008, 6.032, 9.268], [-3.069, 3.198, 9.269], [0.002, -0.004, 9.366], [-0.535, 2.018, 10.905], [-2.551, 7.2, 10.909], [-0.0, 7.693, 11.068], [-0.385, 4.902, 11.722], [-2.688, 4.319, 11.729], [1.878, 5.844, 12.124], [-4.616, 6.15, 12.144], [-4.955, 3.383, 12.122], [-2.201, 6.919, 13.369], [-0.876, 2.311, 13.367], [0.375, 6.556, 14.62], [1.158, 4.215, 14.676], [-3.453, 2.678, 14.621], [-1.54, 4.615, 14.701], [-4.234, 5.018, 14.694], [-6.156, 3.076, 14.775], [-2.312, 6.934, 16.074], [-0.759, 2.293, 16.072], [1.944, 5.77, 17.408], [-2.669, 4.231, 17.371], [-0.392, 4.994, 17.352], [-5.003, 3.449, 17.426], [-3.075, 1.543, 17.366], [-4.614, 6.155, 17.405], [-2.304, 6.922, 18.752], [-0.768, 2.312, 18.743], [0.384, 6.551, 20.016], [-4.236, 5.008, 20.072], [-1.54, 4.608, 20.089], [-6.149, 3.073, 20.115], [-3.453, 2.675, 20.139], [1.159, 4.216, 20.096], [-2.299, 6.91, 21.456], [-0.759, 2.294, 21.469], [1.959, 5.774, 22.779], [-2.663, 4.236, 22.866], [-0.399, 4.989, 22.775], [-5.013, 3.449, 22.885], [-3.07, 1.527, 22.747], [-4.605, 6.15, 22.748]]}, "structure_relaxed_in_r2scan": {"lattice_angstrom": [[3.079, 6.157, 0.0], [-6.157, 3.079, 0.0], [-3.803, -0.778, 38.266]], "species": ["Nb", "Nb", "Nb", "Nb", "Nb", "Nb", "Pt", "Pt", "Nb", "Nb", "Si", "Si", "Si", "Si", "C", "C", "C", "C", "C", "Si", "Si", "Si", "Si", "Si", "C", "C", "C", "C", "C", "Si", "Si", "Si", "Si", "Si", "C", "C", "C", "C", "C", "Si", "Si", "Si", "Si", "Si", "C", "C", "C", "C", "C", "Si", "Si", "Si", "Si", "Si", "C", "C", "C", "C", "C", "Si", "Si", "Si", "Si", "Si", "C", "C", "C", "C", "C", "Si", "Si", "Si", "Si", "Si", "C", "C", "C", "C", "C", "Si", "Si", "Si", "Si", "Si", "C", "C", "C", "C", "C", "Si", "Si", "Si", "Si", "Si", "C", "C", "C", "C", "C", "Si", "Si", "Si", "Si", "Si", "Si", "Si", "Pt", "Nb", "Nb", "Nb", "Pt", "Nb", "Nb", "Nb", "Nb", "Nb", "Nb", "Pt", "Nb", "Pt", "Nb", "Nb", "Nb", "Nb", "Nb", "Nb", "Pt", "Pt", "Nb", "Nb", "Nb", "Nb", "Pt", "Pt", "Nb", "Nb", "Nb", "Nb", "Nb", "Nb", "Nb", "Nb", "Pt", "Pt"], "cartesian_positions_angstrom": [[-3.086, 6.148, -14.029], [-1.543, 1.537, -14.034], [0.382, 3.417, -12.69], [-0.381, 5.815, -12.66], [-1.122, 8.041, -12.749], [-5.044, 4.268, -12.746], [-2.328, 3.834, -12.678], [2.322, 5.401, -12.715], [-3.081, 6.162, -11.207], [-1.542, 1.543, -10.94], [-1.274, 4.463, -10.415], [1.269, 4.786, -10.424], [-1.2, 7.766, -10.241], [-4.963, 4.554, -10.24], [-4.584, 6.188, -9.308], [-1.577, 6.133, -9.305], [-1.533, 3.051, -9.271], [1.534, 6.192, -9.272], [-4.616, 3.083, -9.15], [-0.005, 3.079, -8.206], [0.005, 6.167, -8.207], [-3.049, 3.097, -8.168], [3.051, 6.146, -8.169], [-3.08, 6.162, -8.152], [-0.001, 4.623, -7.098], [-3.074, 1.538, -7.088], [0.001, 1.549, -7.091], [-3.089, 7.694, -7.069], [-3.072, 4.63, -7.07], [-1.536, 1.542, -5.996], [-1.536, 7.701, -5.995], [-4.621, 4.615, -5.992], [-1.53, 4.628, -5.991], [1.528, 4.614, -5.99], [-4.618, 3.078, -4.897], [1.536, 3.077, -4.897], [1.541, 6.159, -4.901], [-1.541, 3.084, -4.901], [-1.536, 6.164, -4.897], [0.0, 6.157, -3.81], [-3.079, 3.079, -3.81], [-3.079, 6.157, -3.81], [0.0, 0.0, -3.81], [0.0, 3.079, -3.81], [-3.079, 1.539, -2.721], [-3.079, 4.618, -2.721], [-3.079, 7.696, -2.721], [0.0, 1.539, -2.721], [0.0, 4.618, -2.721], [1.539, 4.618, -1.633], [-1.539, 1.539, -1.633], [-1.539, 4.618, -1.633], [-1.539, 7.696, -1.633], [-4.618, 4.618, -1.633], [1.539, 6.157, -0.544], [-1.539, 3.079, -0.544], [-1.539, 6.157, -0.544], [-4.618, 3.079, -0.544], [1.539, 3.079, -0.544], [-3.079, 6.157, 0.544], [0.0, 0.0, 0.544], [0.0, 3.079, 0.544], [0.0, 6.157, 0.544], [-3.079, 3.079, 0.544], [-3.079, 7.696, 1.633], [0.0, 1.539, 1.633], [0.0, 4.618, 1.633], [-3.079, 1.539, 1.633], [-3.079, 4.618, 1.633], [-1.539, 4.618, 2.721], [-1.539, 7.696, 2.721], [-4.618, 4.618, 2.721], [1.539, 4.618, 2.721], [-1.539, 1.539, 2.721], [-1.539, 6.157, 3.81], [-4.618, 3.079, 3.81], [1.539, 3.079, 3.81], [1.539, 6.157, 3.81], [-1.539, 3.079, 3.81], [0.005, 3.076, 4.896], [0.004, 6.16, 4.905], [-3.082, 3.077, 4.903], [-3.083, 6.16, 4.896], [-0.001, -0.002, 4.898], [-3.073, 7.699, 5.996], [-3.109, 4.624, 5.982], [0.033, 4.612, 5.984], [-0.011, 1.536, 5.99], [-3.077, 1.54, 6.012], [-1.539, 4.619, 7.004], [1.574, 4.624, 7.101], [-4.653, 4.612, 7.086], [-1.544, 7.694, 7.098], [-1.535, 1.544, 7.101], [-1.52, 6.121, 8.107], [-1.567, 3.119, 8.108], [1.57, 6.156, 8.224], [-4.64, 3.085, 8.202], [-4.621, 6.148, 8.205], [-0.056, 3.368, 9.178], [-3.029, 5.832, 9.186], [-0.008, 6.059, 9.255], [-3.078, 3.213, 9.27], [0.02, 0.022, 9.372], [-0.617, 1.994, 10.936], [-2.605, 7.239, 10.935], [-0.02, 7.689, 11.048], [-0.362, 4.745, 11.52], [-2.668, 4.355, 11.745], [1.771, 5.882, 12.352], [-4.586, 6.166, 12.348], [-4.987, 3.402, 12.115], [-2.158, 6.946, 13.398], [-0.832, 2.321, 13.429], [0.416, 6.53, 14.776], [1.19, 4.198, 14.907], [-3.412, 2.656, 14.504], [-1.491, 4.632, 14.682], [-4.185, 4.984, 14.828], [-6.103, 3.07, 14.822], [-2.297, 6.915, 16.136], [-0.711, 2.316, 16.137], [1.992, 5.772, 17.496], [-2.62, 4.224, 17.423], [-0.362, 4.996, 17.5], [-4.952, 3.431, 17.452], [-3.033, 1.536, 17.375], [-4.568, 6.132, 17.578], [-2.244, 6.937, 18.842], [-0.75, 2.29, 18.82], [0.427, 6.558, 20.12], [-4.201, 5.006, 20.202], [-1.516, 4.606, 20.149], [-6.09, 3.074, 20.179], [-3.404, 2.664, 20.208], [1.2, 4.203, 20.208], [-2.276, 6.906, 21.49], [-0.715, 2.302, 21.532], [1.988, 5.779, 22.852], [-2.624, 4.219, 22.944], [-0.361, 4.989, 22.817], [-4.983, 3.449, 23.002], [-3.05, 1.529, 22.841], [-4.565, 6.136, 22.884]]}}], "notes_on_the_results": {"notes": ["the search could add or remove atoms at the chemical potentials given, as if from a reservoir, and the interface energy includes what that gained; had the two crystals been their only source, with pure elements left over, the same cells would give 2.35 J/m², or less if those elements reacted in turn"]}, "run_times": ["structure search with the learned potential PET-MAD (144 atoms): 1,131 s on 16 vCPUs (AMD EPYC).", "r²SCAN relaxation in our DFT code (144 atoms): 398 s on 16 vCPUs (AMD EPYC).", "r²SCAN single point in our DFT code (144 atoms): 342 s on 16 vCPUs (AMD EPYC)."]}